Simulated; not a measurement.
{"formula": "Ti6CP2", "space_group": "C2/m", "property": "plasma frequency and Fermi velocity", "method": {"name": "r²SCAN", "program": "The DFT code and BoltzTraP2 26.3.1", "known_error": "In our tests on 28 metals, its plasma frequencies missed the measured ones by 13% in the median and were mostly too high, most of all in the magnets Fe and FeSn, at 1.7 and 2.6 times the measured."}, "notes": ["BoltzTraP2 interpolated the bands from 1226 irreducible k-points. The sums over the Fermi surface are at 300 K, without spin–orbit coupling. The plasma frequency is Drude's, unscreened. All electrons are taken to have one mean free path λ, which isn't calculated. Correlations that make electrons heavier are left out."], "values": {"plasma_frequency_eV": 3.0, "rms_fermi_velocity_1e5_m_per_s": 2.65, "resistivity_times_mean_free_path_1e-16_ohm_m2": 15.3, "lowest_plasma_frequency_eV": 2.11, "highest_plasma_frequency_eV": 4.04, "resistivity_times_mean_free_path_along_best_axis_1e-16_ohm_m2": 8.51, "resistivity_times_mean_free_path_along_worst_axis_1e-16_ohm_m2": 29.8}, "structure": {"cell": {"a": 9.884, "b": 3.282, "c": 7.811, "beta": 90.7}, "sites": [["Ti", "4i", 0.0587, 0, 0.2586], ["Ti", "4i", 0.3609, 0, 0.4534], ["Ti", "4i", 0.3651, 0, 0.0475], ["C", "2a", 0, 0, 0], ["P", "4i", 0.2444, 0, 0.7479]], "relaxed_in": "r²SCAN", "starting_structure": "a calculated one, made by putting other elements into a structure from the Materials Project or the Crystallography Open Database and relaxing it with the learned potential PET-OMat"}, "ground_state": {"method": "r²SCAN", "program": "dft", "energy_above_hull_meV_per_atom": 22, "magnetic_order": "none"}, "notes_on_the_results": {"notes": ["The plasma frequency is 4.04 eV along b, 2.48 at 23° from the normal to the ab plane and 2.11 at 15° from [10−1], with a root mean square of 3.00. On their own k-mesh, these sums have 0.69 states per eV and atom at the Fermi level.", "The resistivity times λ is 8.51 × 10⁻¹⁶ Ω m² along b, 22.1 at 16° from the normal to the ab plane and 29.8 at 16° from a, with a harmonic mean of 15.3."]}, "run_times": {"this_property": ["r²SCAN single point with band energies, 5 runs (9 atoms, 400 k-points): from 9 s (bands at 431 k-points) to 19 s (bands at 1,226 k-points) on 16 vCPUs (AMD EPYC), summing to 61 s.", "BoltzTraP2, band interpolation and Boltzmann transport, 3 runs (9 atoms): from 4 s (5 bands, 157 irreducible k-points) to 7 s (6 bands, 1,226 irreducible k-points) on 4 vCPUs (AMD EPYC), summing to 15 s.", "Together these used 17 vCPU-minutes."]}}